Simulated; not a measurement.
{"film": "amorphous Ga–Zn oxide (Ga:Zn = 2:1)", "defect": "one F in place of an O", "series": "F atoms in place of O in amorphous Ga–Zn oxide (Ga:Zn = 2:1), from site to site", "method": "Plane-wave PAW DFT in our DFT code, at the one k-point (¼, ¼, ¼) and at the film's own fixed lattice. r²SCAN found the structures, with the middle of a smooth cutoff at 330 eV in the searches and then at 540 eV. HSE06, DD-PBE0 and HISS are single points at those structures, at 510 eV. DD-PBE0 has 1/ε∞ = 0.313 of exact exchange, by the film's calculated ε∞, and HISS is a double range-separated hybrid. An even number of electrons was relaxed without spin, and then tested for a lower magnetic state in r²SCAN, but not in the hybrids. \"HSE06, relaxed\" is no single point, but has each structure converged again in HSE06. At each charge DFT relaxed starting structures about the site. Where a first round of those gave a form of the wanted sort, with an even number of electrons, a learned potential proposed more. The lowest form of that sort was taken, which needn't be the lowest in the cell. Where hops were searched, it then settled, step by step, into any lower minimum that it reaches with its charge kept, either over less than 0.2 eV or, if that minimum is no hop away, by a way no higher than its lowest hop. The film wasn't annealed about it. At +1 it's the ion F⁻ at the chosen O's site, or within 2.5 Å of it. At −1, r²SCAN searched for a form that traps two further electrons on metals, of which one lies within 4.2 Å of that site or of the ion. Where there is none, or the level (+1/−1) lies over the conduction edge, it's a shallow donor as far as this search shows, and any such trap is at most metastable. Its starts had the ion at or beside its site, so that form and level are for an ion that has had no time to diffuse away. Parting into a neutral vacancy and a distant ion is often lower, and is estimated apart, where both were calculated. That adds the vacancy's formation energy to that of the added ion that is its cell's lowest in r²SCAN, with no interaction or barrier. Charge 0 wasn't searched, since all three traps of one electron that we tested gave it to the band in a larger cell. A formation energy has the Fermi level at the same method's conduction edge, counts F from ½F₂ and O from ½O₂ at rest, and has Kumagai and Oba's correction for a charge's images. A level (q/q′) is the Fermi level at which those charges' lowest forms tie. Unless they say otherwise, levels are counted from the same method's conduction edge in the perfect cell, with its atoms at rest, so a positive one is in the band. The valence edge is that cell's highest filled level, and a level under it means that the holes would rather be in the band. Two charges' forms may lie at different places, and what is calculated from both then includes the energy of that move. The edges are from a 2×2×2 mesh through Γ. Electrons that spread over more than a quarter of the atoms are the band's, and give no value. Atoms' charges and spins, lengths and harmonic wavenumbers are r²SCAN's, the last with all but the defect's own atoms held. A free energy adds the ideal gases, those atoms' modes and an O₂'s spin states, less the chosen O's three modes for each O of the film that those atoms include or replace, and no other change in the film's vibrations or edges. To see whether the glass itself had relaxed, each of r²SCAN's forms was undone and relaxed, which can miss a gain. A form one hop away wasn't, and may include one. It's the end of a hop that was recorded, and others may end lower. In, Ga and Zn count as bonded to O, F or N within 2.65, 2.35 and 2.5 Å, and to Cl within 0.35 more. Two anions are bonded within 2.1 Å, or 2.3 with Cl. A metal's count of O leaves out an added O₂. Its bond to O is broken or made if it passes that length by 0.15 Å on both sides. Coordinates are in Å from the middle of the defect's anions, or from the O that has most of a lone hole, as are a form's distances to the chosen site and to other forms. The film's change leaves out any atom that is added or taken out, with its bonds.", "film's_making": "The film is modelled by 8 cubic, periodic and stoichiometric cells of 168 atoms, with no surface and no hydrogen of their own. A learned potential cooled each from a melt, at 10 K/ps from 1,900 to 700 K, at no pressure. r²SCAN relaxed the cells to zero pressure, though a cube keeps a shear stress of about 1 GPa, and aged them: it put a vacancy (neutral, and +2) or a proton at each O, or a hydride beside each metal atom, relaxed, undid that and relaxed again, and kept any form that was over 0.04 eV lower with no O–O or metal–metal bond. A wider search can still find lower ones. A sputtered or ALD film isn't made so, and its structure may differ.", "known_errors": "At 30 sites of ten such defects in three compositions, r²SCAN's search was repeated with up to twice the starts and other random shakes. Of their 55 forms, 51 kept their energy within 0.05 eV. The other four differed by 0.3 to 0.5 eV (20 to 35% of r²SCAN's mean gap), two each way, so a search can miss a lower form. The two that fell were among the five traps beside F or Cl, so the level (+1/−1) may well be too high, there by 0.15 eV. In cells four times as large, relaxed again in r²SCAN at the lower cutoff and with no new search, 55 formation energies moved by 0.13 eV, and 39 levels by 0.12 (root mean squares; both about 9% of that gap). Those of charged added O, of two holes and of two trapped electrons moved by up to 0.5. At the same structures, 16 r²SCAN levels differed in VASP by 0.04 eV, and 47 formation energies by 0.08 (root mean squares; 3 and 6% of that gap). From each method's conduction edge, 27 two-electron levels of added O, and of N, F or Cl in an O's place, lay on average 0.60 eV higher in r²SCAN than in the RPA with G₀W₀'s edge, and 0.42 higher in HSE06 (20 and 14% of G₀W₀'s gap). DD-PBE0's and HISS's differed from the RPA's by 2 and 4% of it (root mean squares).", "lab_check": "No energy or level of this defect in an amorphous film was compared with a measurement, so those and their trends with composition are unchecked. In crystals, the enthalpies of making ZnF₂ and GaF₃ from their metals' oxides and F₂, with O₂ given off, were compared with measured ones, at 298 K and with r²SCAN's harmonic modes. HSE06's were 2.5% off (0.05 eV for each F; a root mean square), within our bar of 0.2 eV, r²SCAN's and DD-PBE0's 3%, and HISS's 6%. In crystalline In₂O₃ and ZnO, r²SCAN's search found no form that traps further electrons. That agrees with measured films of In₂O₃ and (Mg,Zn)O, in which F is a shallow donor, though most of their F gives no carrier. HSE06's gap of amorphous InGaZnO₄ is 21% under measured ones, and DD-PBE0's and HISS's are 8 to 9% over.", "cell": {"atoms": "Ga48 Zn24 O96", "side_Å": 12.77, "film's_density_g/cm³": 5.08}, "site": "cell 2, site 149 (Ga3), an O that was chosen at random, apart from its cell's others", "that_O_in_the_perfect_film": {"its_metals_(and_how_many_O_each_has)": "Ga at 1.89 Å (4 O), Ga at 1.93 Å (4 O), Ga at 1.96 Å (5 O)", "Bader_charge_e": -1.35, "electron's_potential_energy_over_the_mean_at_O_eV": -0.12, "atoms_within_3.5_Å_of_it_xyz": "O 0.00 0.00 0.00; Ga -0.68 1.72 0.38; Ga 1.11 -0.51 -1.50; Ga -1.10 -1.45 0.74; Ga 1.78 -0.97 1.27; O 1.93 -1.78 -0.46; O 0.27 -1.59 2.12; O 0.01 2.56 -1.12; O -2.65 -1.01 -0.27; O -0.21 -0.82 -2.72; O 2.42 0.73 1.52; O -2.52 1.60 0.45; O 0.04 2.39 1.91; O -0.79 -3.01 -0.20; Zn -2.18 -0.79 -2.09; O 2.30 0.72 -2.13; O -2.28 -1.02 2.29"}, "cell's_gap_eV": {"r²SCAN": 1.55, "HSE06": 2.74, "DD-PBE0": 4.08, "HISS": 3.7, "HSE06, relaxed": 2.79}, "calculated_static_permittivity_in_the_correction": 10.4, "charges": [{"charge": "+1", "starting_structures": "22", "it_is": "a fluoride ion", "its_anions": [{"atom": "F", "its_metals_(and_how_many_O_each_has)": "Ga at 1.95 Å (4 O), Ga at 2.18 Å (4 O)", "Bader_charge_e": -0.81}], "from_the_chosen_site_Å": 0.36, "film's_change": {"furthest_move": "Ga by 0.81 Å", "move_over_0.5_Å": "3 Ga and 2 O", "bonds_broken": "1 Ga–O and 1 Zn–O", "bonds_made": "5 Ga–O"}, "atoms_within_3.5_Å_xyz": "F 0.00 0.00 0.00; Ga -0.90 -1.62 0.60; Ga -0.74 2.02 0.36; Ga 2.03 -1.09 1.10; O 0.50 -1.71 1.91; O 0.20 2.45 -1.18; O -2.39 -1.24 -0.48; O -2.47 1.40 0.15; O 0.12 2.13 1.95; O 2.11 -1.90 -0.60; O 2.63 0.60 1.27; Ga 1.90 -1.05 -2.16; Zn -1.81 -0.99 -2.28; O 0.23 -1.12 -2.91; O -2.09 -1.20 2.10; O -0.54 -3.18 -0.33; Ga -3.18 -0.17 0.83", "its_own_atoms'_wavenumbers_cm⁻¹": [382, 247, 193], "formation_energy_eV": {"r²SCAN": -0.89, "HSE06": -0.58, "DD-PBE0": -0.01, "HISS": -0.08, "HSE06, relaxed": -0.55}, "of_which_the_images'_correction_in_r²SCAN_eV": 0.09, "to_add_for_a_free_energy_eV": {"against": "1 bar of F₂ and 0.2 bar of O₂", "100 °C": -0.08}}, {"charge": "−1", "starting_structures": "56, of which 28 shared their charge with a band, or had no bond to hold it", "it_is": "a fluoride ion, with two electrons trapped near it", "its_anions": [{"atom": "F", "its_metals_(and_how_many_O_each_has)": "Ga at 1.94 Å (4 O), Ga at 2.04 Å (4 O)", "Bader_charge_e": -0.8}], "trapped_electrons": {"of_the_highest_filled_level": "Ga with 3 O has 17% (and gains 0.64 e), Ga with 3 O has 14% (and gains 0.59 e)", "closest_of_those_metals": "Ga–Ga at 2.42 Å, against 3.07 in the perfect film"}, "from_the_chosen_site_Å": 0.51, "film's_change": {"furthest_move": "O by 3.22 Å", "move_over_0.5_Å": "5 O, 6 Zn and 2 Ga", "bonds_broken": "2 Ga–O and 6 Zn–O", "bonds_made": "3 Ga–O and 6 Zn–O"}, "atoms_within_3.5_Å_xyz": "F 0.00 0.00 0.00; Ga -0.87 -1.66 0.50; Ga -0.55 1.95 0.18; Ga 2.08 -1.13 0.74; O 0.64 -1.82 1.68; O -2.29 1.33 0.19; O 0.32 2.26 -1.42; O 1.91 -1.81 -1.02; O -2.51 -1.27 -0.32; O 2.68 0.57 1.02; O 0.18 2.34 1.81; O -1.91 -1.23 2.14; Ga -3.10 -0.11 1.04; O -0.54 -3.22 -0.44; Ga 1.80 -1.02 -2.68; Zn -0.35 -0.69 3.39", "its_own_atoms'_wavenumbers_cm⁻¹": [414, 287, 191], "trapped_electrons'_Kohn–Sham_level_from_the_conduction_edge_eV": {"r²SCAN": -1.38, "HSE06": -2.24, "DD-PBE0": -3.45, "HISS": -2.94, "HSE06, relaxed": -2.26}, "formation_energy_eV": {"r²SCAN": -0.32, "HSE06": -0.48, "DD-PBE0": -1.07, "HISS": -0.93, "HSE06, relaxed": -0.53}, "of_which_the_images'_correction_in_r²SCAN_eV": 0.13, "to_add_for_a_free_energy_eV": {"against": "1 bar of F₂ and 0.2 bar of O₂"}}], "between_the_charges'_forms_in_r²SCAN_Å": {"+1 and −1": 0.2}, "levels_from_the_conduction_edge_eV": {"(+1/−1)": {"r²SCAN": 0.29, "HSE06": 0.05, "DD-PBE0": -0.53, "HISS": -0.42, "HSE06, relaxed": 0.01}}, "stablest_of_these_charges_at_the_conduction_edge,_before_any_hop": {"r²SCAN": "+1", "HSE06": "+1", "DD-PBE0": "−1", "HISS": "−1", "HSE06, relaxed": "+1"}, "those_methods_agree_on_it": false, "formation_energy_of_this_site's_bare_vacancy,_before_any_settling_elsewhere,_by_charge_eV": {"+2": {"r²SCAN": 3.47, "HSE06": 3.83, "DD-PBE0": 5.06, "HISS": 5.06, "HSE06, relaxed": 3.86}, "0": {"r²SCAN": 4.3, "HSE06": 4.18, "DD-PBE0": 4.34, "HISS": 4.66, "HSE06, relaxed": 4.18}}, "energy_of_filling_it_from_½F₂,_with_electrons_at_the_conduction_edge_eV": {"from charge 0 to +1": {"r²SCAN": -5.19, "HSE06": -4.76, "DD-PBE0": -4.34, "HISS": -4.73, "HSE06, relaxed": -4.73}, "from charge +2 to +1": {"r²SCAN": -4.36, "HSE06": -4.41, "DD-PBE0": -5.07, "HISS": -5.14, "HSE06, relaxed": -4.42}}, "if_it_parts_into_that_vacancy_and_a_distant_ion": {"added_ions_compared_in_this_cell": 2, "formation_energy_of_the_lowest_at_−1_eV": {"r²SCAN": -3.78, "HSE06": -3.76, "DD-PBE0": -4.36, "HISS": -4.27, "HSE06, relaxed": -3.79}, "its_sum_with_the_neutral_vacancy's_eV": {"r²SCAN": 0.53, "HSE06": 0.42, "DD-PBE0": -0.02, "HISS": 0.39, "HSE06, relaxed": 0.38}, "that_sum_over_the_searched_form_at_−1_eV": {"r²SCAN": 0.85, "HSE06": 0.91, "DD-PBE0": 1.05, "HISS": 1.31, "HSE06, relaxed": 0.91}, "level_(+1/−1)_with_that_sum,_from_the_conduction_edge_eV": {"r²SCAN": 0.71, "HSE06": 0.5, "DD-PBE0": -0.01, "HISS": 0.23, "HSE06, relaxed": 0.47}}, "repeats": [{"method": "Exact exchange with RPA correlation in our DFT code, on r²SCAN's orbitals, with a screening cutoff of 200 eV and at the same k-point and structures. The program warns of so coarse a mesh, but in one InGaZnO₄ cell a 2×2×2 one moved a level and two barriers of vacancies or H by under 0.01 eV (about 1% of a barrier). The gap and the edge are G₀W₀'s, on r²SCAN, with a 2×2×2 mesh and a screening cutoff of 100 eV, and the images' correction is r²SCAN's.", "cell's_gap_eV": 3.44, "level_(+1/−1)_from_the_conduction_edge_eV": -0.39}], "notes": ["At charge +1, this is the form into which it settled while its hops were searched, 0.08 eV under the first search's lowest in r²SCAN. ", "At charge +1, the film doesn't go back once the defect is undone, but in r²SCAN stays 0.06 eV over where it began.", "At charge −1, the film doesn't go back once the defect is undone, but in r²SCAN stays 0.73 eV over where it began.", "In r²SCAN, HSE06 and relaxed HSE06 it's a shallow donor here, unless the ion can leave its site behind, and this form at −1 is at most metastable."], "note_on_the_runs": "A run of rough relaxations has up to four, with the time of all and the steps of the longest.", "run_times": ["rough r²SCAN relaxations of a search, in our DFT code, 40 runs (168 atoms): 57 to 1,301 s each on 4 vCPUs (AMD EPYC, AMD EPYC 9755, Intel Xeon).", "relaxations with a learned potential, and not DFT (168 atoms): 6 s on one shared H100.", "r²SCAN relaxation and single point, in our DFT code, 6 runs (168 atoms): 152 to 580 s each on 8 vCPUs (AMD EPYC, AMD EPYC 9755, Intel Xeon).", "single points in HSE06, DD-PBE0, HISS, with the search for lower states, in our DFT code, 3 runs (168 atoms): 38 to 47 s each on one H100.", "HSE06 relaxation and single point, in our DFT code, 3 runs (168 atoms): 21 to 36 s each on one H100.", "r²SCAN force constants by finite differences, in our DFT code, 4 runs (168 atoms): 236 to 360 s each on 8 vCPUs (AMD EPYC, AMD EPYC 9755, Intel Xeon).", "the molecule F₂ in each method, with its modes, in our DFT code (2 atoms): 292 s on 8 vCPUs (AMD EPYC).", "the molecule O₂ in each method, in our DFT code (2 atoms): 43 s on one H200.", "single point with r²SCAN, then GW, in our DFT code (168 atoms): 37 s on one H100.", "single point with r²SCAN, then the RPA, in our DFT code, 3 runs (168 atoms): 88 to 94 s each on one H100.", "single points in HSE06, DD-PBE0, HISS, with the search for lower states, in our DFT code (168 atoms): 1,977 s on 16 vCPUs (Intel Xeon).", "HSE06 relaxation and single point, in our DFT code (168 atoms): 327 s on 16 vCPUs (AMD EPYC).", "single points in r²SCAN, HSE06, DD-PBE0, HISS, with the search for lower states, in our DFT code (168 atoms): 2,506 s on 32 vCPUs (AMD EPYC).", "single points in HSE06, with the search for lower states, in our DFT code (168 atoms): 42 s on one H100."]}